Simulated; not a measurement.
{"property": "hyperfine couplings of a paramagnetic defect, as ESR and ENDOR would see them", "host": "hexagonal La₂O₃", "formula": "La2O3", "defect": "Hf on a site of La next to an interstitial O", "symbol": "Hf_La–O_i", "charge": 0, "spin_S": "1/2", "method": "Every coupling is calculated by DFT, and not measured, in the plane-wave PAW program VASP 6.6.1 (a patched build), with the tensors as in Szász, Hornos, Marsman and Gali (Phys. Rev. B 88, 075202). Each is under its method's name: the screened hybrid HSE06; DD-PBE0, an unscreened hybrid with a share of 1/ε∞ = 0.225 of exact exchange (with ε∞ from r²SCAN in our DFT code); the meta-GGA r²SCAN; or the GGA PBEsol. With less exact exchange a trapped carrier tends to spread further. The cell has 120 sites, on r²SCAN's lattice from our DFT code, with the Γ point alone, a cutoff of 400 eV and the PAW files Hf_sv, La_GW and O. The starting structure and the spin came from an earlier search over sites, shapes and spins, in r²SCAN and HSE06 in our DFT code. HSE06 relaxed it at that spin, aiming at forces under 0.05 eV/Å. Each method was then made self-consistent at that one structure and spin, from HSE06's orbitals. The contact term includes VASP's perturbative term for the core's polarisation at O, which VASP finds with a GGA's potential in every method. It leaves out the frozen core's polarisation at Hf and La. No quadrupole coupling is given for Hf and La, as the field gradient there depends too much on the PAW file or on spin–orbit coupling. The calculation is scalar-relativistic, with no spin–orbit coupling, and so has no g shift and no orbital term. It has no vibrations either. Nuclear spins, moments and abundances are from EasySpin's table, after Stone (IAEA INDC(NDS)-0658 and 0650).", "lab_check": "For nuclei other than transition-metal guests' own, the method passed its check against 73 measured couplings of 45 centres: HSE06's median error in a coupling's size was 7%, with 65 within 30%. DD-PBE0's was 7%, r²SCAN's 10% and PBEsol's 19%. HSE06's median error in 16 measured quadrupole couplings' sizes was 8%, and 58 of 71 centres had the point group of their source's model. Signs weren't checked, and many of the measured values were read from abstracts or from others' tables. Another 8 measured centres have no finished calculation.", "known_error": "In tests in HSE06 on a few centres, the largest coupling of the atom with the most spin changed by up to 7% in a cell twice as large (5 centres, in SiC, AlN, Si₃N₄ and HfO₂), by up to 3% with a higher cutoff and finer grids (9 centres), and by under 1% when relaxed further (10). In the first two of those tests, weaker couplings changed by up to 11% and 6%. All of those were at the Γ point. For five more centres in smaller cells of InGaZnO₄, In₂O₃ and ZnO, three of them at a mean-value point, the higher cutoff and finer grids changed none by over 4%. In narrower gaps the spin reaches further, and the errors are larger: for Se⁺ in Si, in PBEsol, 512 sites on a mesh changed the nearest Si's coupling by about 20%, and a weaker one by over a factor of two. Each PAW file was tested on a few small radicals or free ions, against all-electron X2C in PySCF in the same functional, with the coupling's operator by our own code. Each isotope below has VASP's error in a for the worst test with s-like spin, and for the worst with pure p or d spin, whose a comes from polarisation alone, where there was such a test. Those errors are percentages of the all-electron HSE06 value, and a positive one lies on the side away from zero. With p or d spin, much of r²SCAN's and PBEsol's difference from HSE06 in a is this error in the core's treatment, so b and the atoms' spins compare the functionals more fairly. The field gradients weren't tested in that way. Quadrupole couplings of B, Zn, Ga, Ge and In may be somewhat off. Searching 61 defects again, with three times the random moves, found a lower state at 7 of their 183 stable charges (4%).", "definitions": "Couplings are for H = S·A·I, with the state's whole spin S, and include the sign of the isotope's magnetic moment. The isotropic part a is the contact term. The axial part b is half of the dipolar principal value of largest size, so an axial tensor has a + 2b along its axis and a − b across it. At g = 2, 28.0 MHz splits a line by 1 mT. Vzz is the electric field gradient's principal value of largest size, and η is |Vxx − Vyy|/|Vzz|. In the methods other than HSE06, b and Vzz are from the principal values whose axes lie nearest to HSE06's. An atom's spin is the net spin, in electrons, of all the space that is nearer to it than to any other atom, so a vacancy's is shared among its neighbours. The parts by angular momentum are those within its PAW sphere, which misses much of a diffuse orbital and can take in some of a neighbour's. Places are in Å from the defect's middle. They and the axes are in the Cartesian frame of the primitive cell below. A small v is a vacancy.", "notes": ["In the search this charge was never the lowest, at any Fermi level in the gap, so it would be seen only out of equilibrium, as after light or irradiation."], "structure_in_HSE06": {"in_words": "One O lies between the sites, with 1 Hf at 2.02 Å, 2 O at 2.13 to 2.53 Å and 2 La at 2.47 Å. One Hf lies 0.43 Å from a 7-fold site of La, with 5 O at 2.00 to 2.11 Å. Those two atoms are 2.02 Å apart.", "atoms_as_element_x_y_z_spin": ["O -0.26 -0.14 0.96 0.46", "Hf 0.26 0.14 -0.96 0.00", "O 1.98 1.14 -1.11 0.00", "O -1.46 1.18 -1.25 0.00", "O 0.29 -1.86 -1.25 0.00", "O 0.28 0.16 -3.07 0.00", "O -2.10 -1.22 0.94 0.49", "La 0.31 -2.02 2.47 -0.01", "La -1.60 1.28 2.48 -0.01", "O 0.38 0.22 3.38 0.01", "O 2.58 -1.15 1.01 0.01", "O 0.30 2.82 0.99 0.01", "La 2.26 1.29 2.51 0.00", "La -1.70 1.31 -3.73 0.00", "La 0.30 -2.13 -3.73 0.00", "La 2.27 1.29 -3.71 0.00", "La -3.64 0.15 -0.56 0.00", "La -1.69 -3.24 -0.57 0.00"]}, "spin_on_all_atoms_by_element": {"HSE06": {"Hf": 0.0, "La": -0.01, "O": 1.01}, "DD-PBE0": {"Hf": 0.0, "La": -0.01, "O": 1.0}, "r²SCAN": {"Hf": 0.0, "La": 0.0, "O": 1.0}, "PBEsol": {"Hf": 0.0, "La": 0.01, "O": 0.99}}, "isotopes": {"¹⁷O": {"I": "5/2", "γ/2π_MHz/T": -5.774, "Q_barn": -0.0256, "natural_abundance_percent": 0.038, "tests_on_radicals": {"with s-like spin": {"all_electron_a_in_HSE06_MHz": -275, "VASP's_error_percent": {"HSE06": 3, "r²SCAN": 15, "PBEsol": 6}}, "with pure p spin": {"all_electron_a_in_HSE06_MHz": -58.8, "VASP's_error_percent": {"HSE06": 5, "r²SCAN": 69, "PBEsol": 19}}, "VASP's_error_in_b_in_HSE06_percent": 2}}, "¹⁷⁷Hf": {"I": "7/2", "γ/2π_MHz/T": 1.728, "Q_barn": 3.37, "natural_abundance_percent": 18.6, "tests_on_radicals": {"with pure d spin": "none", "with s-like spin": {"all_electron_a_in_HSE06_MHz": 511, "VASP's_error_percent": {"HSE06": 10, "r²SCAN": 10, "PBEsol": 12}}, "VASP's_error_in_b_in_HSE06_percent": -7}}, "¹³⁹La": {"I": "7/2", "γ/2π_MHz/T": 6.061, "Q_barn": 0.2, "natural_abundance_percent": 99.91, "tests_on_radicals": {"with pure d spin": "none", "with s-like spin": {"all_electron_a_in_HSE06_MHz": 2920, "VASP's_error_percent": {"HSE06": -8, "r²SCAN": -11, "PBEsol": -17}}, "VASP's_error_in_b_in_HSE06_percent": -2}}}, "about_the_shells": "No symmetry was imposed on the runs. The approximate point group has those of the crystal's operations that keep the nearby atoms within 0.07 Å (0.2 Å in a flexible network, if its bonds match), and the main spins and their couplings within 15%, in HSE06 or on a mesh if one was run. Spins and tensors are averaged over it, since the supercell and its k-point often have less symmetry than the defect. Where they split like nuclei by more than that, the group found is too low. A shell is the nuclei of one element that lie about as far from the defect's middle and whose principal values match within about 5% of the largest, by symmetry or by chance. Its values are their mean, and its place, neighbours and axis are those of one of them. Only the defect's own atoms, those with the most spin and the most strongly coupled are given, and none that lies nearly as close to the defect's image in the next cell. The values are for one frozen structure, whose spin can be gathered on fewer atoms than ESR finds. A real centre that hops or tunnels between like distortions shows their average, and one on another of the host's sites may differ.", "approximate_point_group": "Cs", "shells": [{"nucleus": "¹⁷O", "count": 1, "role": "the defect's own", "place_Å": "-0.26 -0.14 0.96", "from_the_nearest_atom_with_the_most_spin_Å": 2.13, "neighbours": "1 Hf at 2.02 Å, 1 O at 2.13 Å and 2 La at 2.47 Å", "spin_on_each_atom": {"HSE06": 0.465, "DD-PBE0": 0.464, "r²SCAN": 0.455, "PBEsol": 0.432}, "spin_in_its_sphere_in_HSE06": {"s": 0.012, "p": 0.391}, "isotropic_a_MHz": {"HSE06": -77.9, "DD-PBE0": -74.9, "r²SCAN": -97.4, "PBEsol": -53.0}, "core's_part_of_a_in_HSE06_MHz": 63.3, "axial_b_MHz": {"HSE06": -73.6, "DD-PBE0": -73.3, "r²SCAN": -71.7, "PBEsol": -65.8}, "principal_values_in_HSE06_MHz": [-225, -4.94, -3.6], "axis_of_b_in_HSE06": "0.86 0.50 0.14", "quadrupole_coupling_eQVzz/h_MHz": {"HSE06": -7.96, "DD-PBE0": -7.95, "r²SCAN": -7.74, "PBEsol": -7.25}, "η_in_HSE06": 0.04}, {"nucleus": "¹⁷⁷Hf", "count": 1, "role": "the defect's own", "place_Å": "0.26 0.14 -0.96", "from_the_nearest_atom_with_the_most_spin_Å": 3.32, "neighbours": "5 O at 2.00 to 2.11 Å", "spin_on_each_atom": {"HSE06": 0.0, "DD-PBE0": 0.0, "r²SCAN": 0.0, "PBEsol": 0.004}, "spin_in_its_sphere_in_HSE06": {"d": -0.002}, "isotropic_a_MHz": {"HSE06": -8.73, "DD-PBE0": -8.39, "r²SCAN": -8.86, "PBEsol": -6.7}, "axial_b_MHz": {"HSE06": 1.84, "DD-PBE0": 1.87, "r²SCAN": 1.85, "PBEsol": 2.06}, "principal_values_in_HSE06_MHz": [-11.0, -10.2, -5.04], "axis_of_b_in_HSE06": "0.63 0.36 0.69"}, {"nucleus": "¹⁷O", "count": 1, "role": "the one with the most spin in HSE06", "place_Å": "-2.10 -1.22 0.94", "neighbours": "1 O at 2.13 Å and 5 La at 2.42 to 2.97 Å", "spin_on_each_atom": {"HSE06": 0.494, "DD-PBE0": 0.491, "r²SCAN": 0.473, "PBEsol": 0.441}, "spin_in_its_sphere_in_HSE06": {"s": 0.016, "p": 0.418}, "isotropic_a_MHz": {"HSE06": -102, "DD-PBE0": -98.3, "r²SCAN": -118, "PBEsol": -75.1}, "core's_part_of_a_in_HSE06_MHz": 67.2, "axial_b_MHz": {"HSE06": -76.8, "DD-PBE0": -76.2, "r²SCAN": -73.3, "PBEsol": -65.6}, "principal_values_in_HSE06_MHz": [-255, -24.8, -24.8], "axis_of_b_in_HSE06": "0.87 0.50 -0.04", "quadrupole_coupling_eQVzz/h_MHz": {"HSE06": -7.85, "DD-PBE0": -7.77, "r²SCAN": -7.29, "PBEsol": -6.53}, "η_in_HSE06": 0.11}, {"nucleus": "¹³⁹La", "count": 1, "place_Å": "-3.69 -2.13 2.52", "from_the_nearest_atom_with_the_most_spin_Å": 2.42, "neighbours": "7 O at 2.37 to 2.72 Å", "spin_on_each_atom": {"HSE06": 0.015, "DD-PBE0": 0.015, "r²SCAN": 0.016, "PBEsol": 0.019}, "spin_in_its_sphere_in_HSE06": {"s": 0.002, "p": 0.008, "d": 0.003, "f": 0.002}, "isotropic_a_MHz": {"HSE06": 62.5, "DD-PBE0": 62.5, "r²SCAN": 74.7, "PBEsol": 59.2}, "axial_b_MHz": {"HSE06": 21.2, "DD-PBE0": 21.4, "r²SCAN": 22.6, "PBEsol": 23.9}, "principal_values_in_HSE06_MHz": [105, 41.4, 41.2], "axis_of_b_in_HSE06": "-0.55 -0.32 0.77"}, {"nucleus": "¹³⁹La", "count": 2, "place_Å": "-1.60 1.28 2.48", "from_the_nearest_atom_with_the_most_spin_Å": 2.97, "neighbours": "8 O at 2.38 to 2.97 Å", "spin_on_each_atom": {"HSE06": -0.008, "DD-PBE0": -0.008, "r²SCAN": -0.008, "PBEsol": -0.007}, "spin_in_its_sphere_in_HSE06": {"p": -0.001, "d": -0.004, "f": -0.001}, "isotropic_a_MHz": {"HSE06": -18.9, "DD-PBE0": -18.2, "r²SCAN": -18.9, "PBEsol": -14.1}, "axial_b_MHz": {"HSE06": -1.34, "DD-PBE0": -1.3, "r²SCAN": -1.28, "PBEsol": -0.79}, "principal_values_in_HSE06_MHz": [-21.6, -18.0, -17.2], "axis_of_b_in_HSE06": "0.13 0.85 0.51"}, {"nucleus": "¹³⁹La", "count": 2, "place_Å": "-1.69 -3.24 -0.57", "from_the_nearest_atom_with_the_most_spin_Å": 2.56, "neighbours": "7 O at 2.37 to 2.71 Å", "spin_on_each_atom": {"HSE06": -0.002, "DD-PBE0": -0.002, "r²SCAN": -0.002, "PBEsol": -0.001}, "spin_in_its_sphere_in_HSE06": {"d": -0.001}, "isotropic_a_MHz": {"HSE06": -11.2, "DD-PBE0": -10.9, "r²SCAN": -12.0, "PBEsol": -10.5}, "axial_b_MHz": {"HSE06": 1.18, "DD-PBE0": 1.18, "r²SCAN": 1.22, "PBEsol": 1.13}, "principal_values_in_HSE06_MHz": [-13.1, -11.6, -8.82], "axis_of_b_in_HSE06": "0.71 -0.08 -0.70"}, {"nucleus": "¹³⁹La", "count": 1, "place_Å": "2.26 1.29 2.51", "from_the_nearest_atom_with_the_most_spin_Å": 5.27, "neighbours": "7 O at 2.33 to 2.92 Å", "spin_on_each_atom": {"HSE06": 0.0, "DD-PBE0": 0.0, "r²SCAN": 0.0, "PBEsol": 0.001}, "isotropic_a_MHz": {"HSE06": -5.94, "DD-PBE0": -5.92, "r²SCAN": -6.17, "PBEsol": -5.06}, "axial_b_MHz": {"HSE06": 0.53, "DD-PBE0": 0.52, "r²SCAN": 0.55, "PBEsol": 0.39}, "principal_values_in_HSE06_MHz": [-6.57, -6.37, -4.88], "axis_of_b_in_HSE06": "0.55 0.32 0.77"}, {"nucleus": "¹³⁹La", "count": 1, "place_Å": "0.32 0.19 5.66", "from_the_nearest_atom_with_the_most_spin_Å": 5.49, "neighbours": "7 O at 2.28 to 2.78 Å", "spin_on_each_atom": {"HSE06": 0.001, "DD-PBE0": 0.001, "r²SCAN": 0.001, "PBEsol": 0.002}, "isotropic_a_MHz": {"HSE06": 3.94, "DD-PBE0": 4.2, "r²SCAN": 6.39, "PBEsol": 7.83}, "axial_b_MHz": {"HSE06": 0.59, "DD-PBE0": 0.61, "r²SCAN": 0.83, "PBEsol": 1.25}, "principal_values_in_HSE06_MHz": [5.11, 3.36, 3.35], "axis_of_b_in_HSE06": "-0.03 -0.02 1.00"}], "agreement_between_methods": {"about": "Each is against HSE06. The overlap is 1 − Σ|s − s′|/Σ(|s| + |s′|) over all atoms, and is 1 where their spins are the same. The counts and the mean are over the shells above that have a principal value of 5 MHz or more in HSE06, and the mean is of the changes' sizes, in the principal value whose axis lies nearest to that of HSE06's largest. DD-PBE0 has nearly HSE06's share of exact exchange in this host, so their agreement is little test.", "DD-PBE0": {"overlap_of_the_atoms'_spins": 1.0, "shells_with_the_same_sign_of_a": "8 of 8", "same_strongest_shell": true, "mean_change_in_the_largest_principal_value_percent": 2}, "r²SCAN": {"overlap_of_the_atoms'_spins": 0.97, "shells_with_the_same_sign_of_a": "8 of 8", "same_strongest_shell": true, "mean_change_in_the_largest_principal_value_percent": 12}, "PBEsol": {"overlap_of_the_atoms'_spins": 0.92, "shells_with_the_same_sign_of_a": "8 of 8", "same_strongest_shell": true, "mean_change_in_the_largest_principal_value_percent": 26}}, "host_crystal": {"space_group": "P-3m1", "primitive_cell_Å": ["3.9352 0.0000 0.0000", "-1.9676 3.4080 0.0000", "0.0000 0.0000 6.1270"], "supercell_matrix": [[2, 4, 0], [2, -2, 0], [-1, -2, -2]], "nearest_image_Å": 13.6}, "run_times": ["a rough start in PBEsol or PBEsol+U, an HSE06 relaxation, and the couplings in HSE06 and then in the three other methods, in VASP (121 atoms): 7,459 s on 16 vCPUs (Intel Xeon)."]}